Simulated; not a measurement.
{"formula": "InV4Se8", "space_group": "F-43m", "property": "orbital make-up of the electronic states", "method": {"name": "r²SCAN, with Löwdin's projections of the states", "program": "our DFT code", "known_error": "In our tests on 61 crystals, our DFT code and VASP agreed within 0.05 eV on a centre and 1 point on a share nine times in ten, but another choice of orbitals often changes a share by 10 to 60% of itself, and typically moves a centre by 0.1 eV, or by 0.3 for an early metal's d and 0.7 for a metal's p."}, "notes": ["Our DFT code projects the states on free atoms' orbitals, made orthogonal by Löwdin's method, and our own script averages over energy, so counts and shares are approximate.", "A shell's centre is the mean energy of the middle 80% of its filled states, over all its element's atoms, and its marks are the means around their 10% and 90% points. Its count includes its share of the bonds, so a formally empty shell has one too.", "Energies are from the valence-band top, and states are counted down to −17 eV. A shell may have gaps between its marks, so its centre is a mean and needn't be a level. Weight in a distant band can pull a mark far out, and the centre too.", "The shares of the highest filled and the lowest empty state are means over any states that are degenerate with them. Those within 0.3 eV can differ, since a flatter band nearby can outweigh that state.", "The rest of the states lies in shells that aren't named, such as most elements' outer s, or in no orbital, as between the atoms. Most metals' empty p shells aren't projected on, so their neighbours' counts and shares take in part of that weight.", "These states are calculated without spin–orbit coupling, which would split In 5p and Se 4p.", "The remaining notes are on the crystal's structure and ground state.", "r²SCAN can choose the wrong magnetic order, or give one to a crystal that really has none."], "caution": "The crystal's structure or ground state is in some doubt; see the notes after the results.", "structure": {"cell": {"a": 10.506}, "sites": [["In", "4a", 0, 0, 0], ["V", "16e", 0.3907, 0.3907, 0.3907], ["Se", "16e", 0.1406, 0.1406, 0.1406], ["Se", "16e", 0.6249, 0.6249, 0.6249]], "relaxed_in": "r²SCAN", "starting_structure": "a calculated one, made by putting other elements into a structure from the Materials Project or the Crystallography Open Database and relaxing it with the learned potential PET-OMat"}, "values": {"filled_shells": {"In 5s": {"electrons_per_atom": 1.0, "centre_eV": -6.8, "lower_mark_eV": -13.6, "upper_mark_eV": -3.1}, "In 5p": {"electrons_per_atom": 1.6, "centre_eV": null, "lower_mark_eV": null, "upper_mark_eV": -1.4}, "V 3d": {"electrons_per_atom": 3.7, "centre_eV": -2.01, "lower_mark_eV": -4.8, "upper_mark_eV": -0.5}, "Se 4p": {"electrons_per_atom": 4.5, "centre_eV": -3.1, "lower_mark_eV": -5.0, "upper_mark_eV": -1.4}}, "shares_within_0.3_eV_of_the_valence_band_top_percent": {"V 3d": 85, "Se 4p": 12, "In 5p": 1, "the rest": 2}, "shares_within_0.3_eV_of_the_conduction_band_bottom_percent": {"V 3d": 81, "Se 4p": 15, "In 5p": 1, "In 5s": 1, "the rest": 2}, "shares_of_the_highest_filled_state_percent": {"V 3d": 84, "Se 4p": 13, "In 5p": 1, "the rest": 2}, "shares_of_the_lowest_empty_state_percent": {"V 3d": 48, "In 5s": 29, "Se 4p": 11, "the rest": 12}, "other_spins_edge_below_the_valence_band_top_eV": 0.51, "other_spins_edge_above_the_conduction_band_bottom_eV": 0.09, "top_and_bottom_have_opposite_spins": true}, "ground_state": {"method": "r²SCAN", "program": "our DFT code", "energy_above_hull_meV_per_atom": 0, "magnetic_order": "ferromagnetic"}, "notes_on_the_results": {"notes": ["Part of In 5p lies far down, among the s bands, which pull its lower mark down to −13.5 eV, and can pull its centre too, which comes out at −6.23 eV, so neither is given as a value.", "The remaining notes are on the crystal's structure and ground state.", "A distortion to a lower symmetry strains the crystal by up to 0.6% and shifts atoms by up to 0.04 Å, which is averaged out in the structure that is given.", "Calculated moments can open a gap as narrow as this crystal's in one that is really a metal, as r²SCAN's do in TaSe₂, though a real gap may also be wider."]}, "run_times": {"this_property": ["Our DFT code, r²SCAN single point with density of states (13 atoms, 5×5×5 k-mesh, 9×9×9 k-mesh for the density of states, spin-polarised): 92 s on 16 vCPUs (AMD EPYC)."]}}